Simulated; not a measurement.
{"formula": "C7H6AgNO2", "space_group": "Pna2_1", "property": "band gap", "method": {"name": "HSE06, without phonons or spin–orbit coupling, but for the values that name the coupling", "program": "dft", "known_error": "In our tests on 80 compounds of Cu or Ag, HSE06 missed the measured gap by 0.35 eV on average, and was usually too narrow."}, "notes": ["Coordinates of k are in the reciprocal axes of the conventional cell."], "values": {"band_gap_eV": 3.69, "gap_type": "direct", "valence_top_at": "Γ", "conduction_bottom_at": "Γ", "least_direct_gap_eV": 3.69, "band_gap_with_spin_orbit_eV": 3.67}, "structure": {"cell": {"a": 5.838, "b": 23.654, "c": 4.854}, "sites": [["Ag", "4a", 0.2099, 0.2329, 0.025], ["C", "4a", 0.015, 0.0958, 0.0796], ["C", "4a", 0.0478, 0.8656, 0.7838], ["C", "4a", 0.0928, 0.4144, 0.3336], ["C", "4a", 0.1327, 0.9474, 0.5035], ["C", "4a", 0.1541, 0.3309, 0.6346], ["C", "4a", 0.1547, 0.4527, 0.1314], ["C", "4a", 0.237, 0.3702, 0.413], ["O", "4a", 0.036, 0.6603, 0.2424], ["O", "4a", 0.2145, 0.7893, 0.1972], ["N", "4a", 0.109, 0.1782, 0.3551], ["H", "4a", 0.0338, 0.2023, 0.5058], ["H", "4a", 0.0704, 0.5815, 0.9383], ["H", "4a", 0.0374, 0.486, 0.0723], ["H", "4a", 0.0821, 0.9767, 0.3428], ["H", "4a", 0.1795, 0.1011, 0.9782], ["H", "4a", 0.2567, 0.1622, 0.4386]], "relaxed_in": "r²SCAN+rVV10", "starting_structure": "a measured one from the Crystallography Open Database"}, "ground_state": {"method": "r²SCAN+rVV10", "program": "dft", "energy_above_hull_meV_per_atom": 203, "band_gap_eV": 2.66, "magnetic_order": "none"}, "notes_on_the_results": {"notes": ["The conduction bands are as low at a point near k = (0.33, 0, 0), to within 0.01 eV.", "The gap with spin–orbit coupling is HSE06's, less the 0.02 eV that the coupling takes from the gap in r²SCAN on this structure.", "The remaining notes are on the crystal's structure and ground state.", "Its volume ends 5% smaller than in the measured structure from which it began. The calculation leaves out thermal and zero-point expansion."]}, "run_times": {"this_property": ["HSE06 single point with band energies (68 atoms, 18 k-points, bands at 6 k-points): 53 s on 32 vCPUs (AMD EPYC).", "r²SCAN single point, 2 runs (68 atoms): 15 s (18 k-points) and 31 s (60 k-points) on 16 vCPUs (AMD EPYC).", "r²SCAN single point with band energies, 3 runs (68 atoms, 18 k-points): from 17 s (bands at 6 k-points) to 43 s (bands at 59 k-points) on 16 vCPUs (AMD EPYC), summing to 84 s.", "r²SCAN+SOC single point with band energies (68 atoms, 18 k-points, with a search for the band edges over many further k-points): 3.7 min on 16 vCPUs (AMD EPYC).", "Together these used 2.0 vCPU-hours.", "Of these, the runs added for a study of the band edges with spin–orbit coupling (methods run: r²SCAN, r²SCAN+SOC) used 93 vCPU-minutes.", "A calculation may also rest on runs that weren't added for it."]}}